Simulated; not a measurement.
{"formula": "NbIr3", "space_group": "Pm-3m", "property": "pair of antisites", "of": {"defect": "Ir and Nb on each other's sites", "charge": 0}, "method": {"name": "r²SCAN supercell, relaxed in a fixed cell", "program": "dft", "known_error": "It wasn't checked against measurement; in seven tests a larger cell changed it by up to 0.34 eV, and may change it by more where the two atoms aren't neighbours or leave their sites."}, "notes": ["Two nearby atoms of unlike elements, from among Ir and Nb, were exchanged in a supercell of 48 atoms that repeats every 9.6 Å, and all atoms were relaxed in the fixed cell.", "The values leave out spin–orbit coupling.", "The remaining notes are on the crystal's structure and ground state.", "A real form can lie above another if it is made at high pressure or temperature. DFT can also misrank two forms, as r²SCAN puts rutile above anatase, and hcp Co above bcc."], "caution": "The crystal's structure or ground state is in some doubt; see the notes after the results.", "values": {"energy_to_exchange_two_nearby_atoms_eV": 3.74}, "structure": {"cell": {"a": 3.899}, "sites": [["Nb", "1a", 0, 0, 0], ["Ir", "3c", 0, 0.5, 0.5]], "relaxed_in": "r²SCAN", "starting_structure": "a measured one from the Crystallography Open Database"}, "ground_state": {"method": "r²SCAN", "program": "dft", "energy_above_hull_meV_per_atom": 9, "magnetic_order": "none"}, "notes_on_the_results": {"notes": ["The pair is Ir–Nb (2.76 Å), whose exchange takes 3.74 eV.", "The mean distance to the atoms that were nearest to each site goes from 2.76 to 2.78 Å with Nb on Ir's site (9 Ir and 3 Nb, which end at 2.59 to 2.96 Å) and from 2.76 to 2.74 Å with Ir on Nb's site (1 Nb and 11 Ir, which end at 2.59 to 2.83 Å).", "A learned potential (PET-OMat) gave DFT its first guess, and found no other low minimum by pushing the atoms around this pair, leaving aside any in which it goes back.", "The remaining notes are on the crystal's structure and ground state.", "The crystal lies 9 meV per atom above another structure of this formula, one built by analogy with a form of NbRh₃, in space group P6_3/mmc."]}, "run_times": {"this_property": ["The learned potential PET-OMat, relaxations of a supercell with an antisite pair (48 atoms, 1 defect position): 14 s on 16 vCPUs (AMD EPYC).", "r²SCAN relaxation in a fixed cell, 2 runs (48 atoms, 3×3×3 k-mesh): 68 s (4 steps) and 76 s (6 steps) on 16 vCPUs (AMD EPYC).", "r²SCAN single point, 3 runs (48 atoms): from 1.9 min (3×3×3 k-mesh, spin-polarised) to 4.5 min (6×6×6 k-mesh) on 16 vCPUs (AMD EPYC), summing to 8.5 min.", "r²SCAN single point, 2 runs (4 atoms): 8 s (324 k-points) and 26 s (2,592 k-points) on 4 vCPUs (AMD EPYC).", "Together these used 3.0 vCPU-hours.", "Its runs, timed or not, include those on the perfect crystal."]}}